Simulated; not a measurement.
{"formula": "Ni3GaGe3", "space_group": "R-3", "property": "electric field gradients and quadrupole couplings", "method": {"name": "r²SCAN", "program": "our DFT code", "known_error": "In our tests on 74 crystals, 83 quadrupole couplings of various elements lay typically 10% from the measured ones, and within 25% four times in five, though small ones can be far off."}, "notes": ["The gradients are for atoms at rest. Vzz is the tensor's principal value of largest size. A coupling is the size of eQVzz/h, for the isotope's tabulated quadrupole moment Q (Stone, IAEA, INDC(NDS)-0833, 2021).", "The gradient at Ni is less sure than the known error says. In our repeats of gradients over 0.3 × 10²¹ V/m² that passed our other checks, our DFT code's and VASP's sizes differed by over a quarter at 17 of 48 sites of Ni and 12 of 44 of Ir, against 4% of all others."], "caution": "Some of these results are doubtful; see the notes after them.", "values": {"sites": {"Ni": {"Vzz_1e21_V_per_m2": -2.19, "asymmetry": 0.64, "isotope": "61Ni", "quadrupole_coupling_size_MHz": 8.56, "highest_NQR_line_MHz": 4.56}, "Ga": {"Vzz_1e21_V_per_m2": 13.0, "asymmetry": 0.0, "Vzz_axis": "along c", "isotope": "69Ga", "quadrupole_coupling_size_MHz": 53.8, "highest_NQR_line_MHz": 26.9}, "Ge": {"Vzz_1e21_V_per_m2": -13.4, "asymmetry": 0.69, "isotope": "73Ge", "quadrupole_coupling_size_MHz": 63.6, "highest_NQR_line_MHz": 10.2}}}, "structure": {"cell": {"a": 7.067, "c": 14.011}, "sites": [["Ni", "18f", 0.0028, 0.3417, 0.4489], ["Ga", "6c", 0, 0, 0.1676], ["Ge", "18f", 0.0099, 0.3065, 0.6149]], "relaxed_in": "r²SCAN", "starting_structure": "a calculated one from the Alexandria database"}, "ground_state": {"method": "r²SCAN", "program": "our DFT code", "energy_above_hull_meV_per_atom": 110, "magnetic_order": "none"}, "notes_on_the_results": {"notes": ["By Löwdin's projections, Ga's p orbital along the axis of Vzz holds 0.58 electrons, and the two across it 0.85 each on average. These counts move charge from anions to cations, so they compare only between sites with like neighbours, and to about 0.03 electron. In our tests such counts followed large changes of a gradient, but not always those of about 10%.", "At Ni and Ge, a coarser mesh of k-points may change the gradient by up to a quarter, or by 0.04 × 10²¹ V/m² where it is small."]}, "run_times": {"this_property": ["Our DFT code, r²SCAN single point with electric field gradients, 2 runs (14 atoms): 19 s (484 k-points) and 39 s (10×10×10 k-mesh) on 16 vCPUs (Intel Xeon).", "Our DFT code, r²SCAN single point (14 atoms, 484 k-points): 15 s on 16 vCPUs (AMD EPYC).", "Together these used 19 vCPU-minutes."]}}